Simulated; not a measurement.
{"formula": "K2BaCeF8", "space_group": "I-4m2", "property": "Bader charges", "method": {"name": "r²SCAN, with Bader's analysis of the density", "program": "our DFT code", "known_error": "In our tests on over 100 crystals, our DFT code's and VASP's mean charges of an element differed by 0.01 e in the median, and by about 0.3 e at most, in perchlorates, where our DFT code's match a calculation with all the electrons."}, "notes": ["A Bader charge is not an oxidation state: in a salt it's usually smaller, and in an alloy it also counts how the atoms share the space.", "Our own script averages the atoms' charges, and gives any maximum of the density on a bond between two like atoms of a non-metal or metalloid to those atoms.", "The remaining notes are on the crystal's structure and ground state.", "The gap of a halide in r²SCAN is typically 25 to 35% too narrow, by our tests."], "structure": {"cell": {"a": 5.986, "c": 11.716}, "sites": [["K", "2a", 0, 0, 0], ["K", "2c", 0, 0.5, 0.25], ["Ba", "2b", 0, 0, 0.5], ["Ce", "2d", 0, 0.5, 0.75], ["F", "16j", 0.2181, 0.2777, 0.6368]], "relaxed_in": "r²SCAN", "starting_structure": "a calculated one from the Alexandria database"}, "values": {"mean_charges_e": {"K": 0.9, "Ba": 1.73, "Ce": 2.66, "F": -0.77}, "mean_basin_volumes_Å3": {"K": 18.7, "Ba": 24.1, "Ce": 15.1, "F": 15.7}}, "ground_state": {"method": "r²SCAN", "program": "our DFT code", "energy_above_hull_meV_per_atom": 3, "magnetic_order": "none"}, "notes_on_the_results": {"notes": ["The basins leave out 4% of the cell, where the density is under 0.001 electrons per bohr³."]}, "run_times": {"this_property": ["Our DFT code, r²SCAN single point with Bader charges (12 atoms, 200 k-points): 12 s on 4 vCPUs (AMD EPYC)."]}}